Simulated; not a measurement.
{"formula": "MgIn2Te4", "space_group": "I-4", "property": "Raman spectrum", "method": {"name": "harmonic modes at Γ, from force constants by displacements in r²SCAN+rVV10, and Born charges and Raman tensors by perturbation theory in r²SCAN, with Placzek's formula for a powder's areas at 532 nm and 300 K, off resonance", "program": "The DFT code, with our own scripts for the modes, their symmetries and their areas", "known_error": "In our tests on 40 insulators, half of 110 measured Raman lines were met within 1.4%, and nine in ten within 7%; the line of largest area was the one that is measured strongest in 8 of 10 crystals (whose spectra we took from memory), and no efficiency was set against a measured one."}, "notes": ["Strongest means of largest area. Widths aren't calculated, and a narrow line may stand taller.", "Only a few kinds of bond are examined in naming a mode's motion, so it may also stretch others.", "Stability away from Γ wasn't calculated.", "The values leave out spin–orbit coupling.", "The remaining notes are on the crystal's structure and ground state.", "The gap in r²SCAN+rVV10 is typically 20 to 30% too narrow, by our tests.", "With spin–orbit coupling a gap in r²SCAN+rVV10 is usually too narrow, so it needn't be nearer the real one than the gap without."], "caution": "Some of these results are doubtful; see the notes after them.", "values": {"lines_allowed_by_symmetry": 13, "strongest_line_cm-1": 95, "strongest_line_percent_of_area": 50, "strongest_line_efficiency_1e-9_per_cm_per_sr": 10000, "total_efficiency_1e-9_per_cm_per_sr": 21000, "lines": [{"frequency_cm-1": 50, "symmetry": "E", "area_percent_of_strongest": 13, "kinetic_energy_and_motion": "Te 64%, In 33%"}, {"frequency_cm-1": 65, "symmetry": "B", "area_percent_of_strongest": 10, "kinetic_energy_and_motion": "Te 65%, In 26%"}, {"frequency_cm-1": 65, "symmetry": "E", "area_percent_of_strongest": 22, "kinetic_energy_and_motion": "Te 72%, In 23%"}, {"frequency_cm-1": 75, "symmetry": "B", "area_percent_of_strongest": 14, "kinetic_energy_and_motion": "Te 59%, In 41%"}, {"frequency_cm-1": 95, "symmetry": "A", "area_percent_of_strongest": 100, "kinetic_energy_and_motion": "Te 100%"}, {"frequency_cm-1": 123, "symmetry": "A", "area_percent_of_strongest": 30, "kinetic_energy_and_motion": "Te 100%"}, {"frequency_cm-1": 133, "symmetry": "A", "area_percent_of_strongest": "<1", "kinetic_energy_and_motion": "Te 100%; stretches In–Te"}, {"frequency_cm-1": 151, "symmetry": "B", "area_percent_of_strongest": 7, "kinetic_energy_and_motion": "Te 55%, In 45%; stretches In–Te"}, {"frequency_cm-1": 162, "symmetry": "E", "area_percent_of_strongest": 2, "kinetic_energy_and_motion": "In 53%, Te 47%; stretches In–Te"}, {"frequency_cm-1": 169, "symmetry": "E", "area_percent_of_strongest": 1, "kinetic_energy_and_motion": "In 61%, Te 39%; stretches In–Te"}, {"frequency_cm-1": 175, "symmetry": "B", "area_percent_of_strongest": "<1", "kinetic_energy_and_motion": "In 56%, Te 44%; stretches In–Te"}, {"frequency_cm-1": 236, "symmetry": "E", "area_percent_of_strongest": 1, "kinetic_energy_and_motion": "Mg 89%; stretches Mg–Te"}, {"frequency_cm-1": 262, "symmetry": "B", "area_percent_of_strongest": "<1", "kinetic_energy_and_motion": "Mg 87%; stretches Mg–Te"}], "optical_modes_by_where_symmetry_allows_them": {"Raman": "3A", "Raman and infrared": "5B + 5E"}, "mean_electronic_permittivity": 7.54}, "structure": {"cell": {"a": 6.28, "c": 12.486}, "sites": [["Mg", "2a", 0, 0, 0], ["In", "2b", 0, 0, 0.5], ["In", "2c", 0, 0.5, 0.25], ["Te", "8g", 0.2273, 0.273, 0.6359]], "relaxed_in": "r²SCAN+rVV10", "starting_structure": "a calculated one from the Materials Project"}, "ground_state": {"method": "r²SCAN+rVV10", "program": "dft", "energy_above_hull_meV_per_atom": 0, "magnetic_order": "none"}, "notes_on_the_results": {"notes": ["In the vibration at 95 cm⁻¹, with the largest move of an atom taken as 0.1 Å, the first-order changes of length include +0.05 Å for Mg–Te (2.80 Å long) and +0.02 to +0.04 Å for In–Te (2.80 to 2.81 Å long).", "With a least direct gap of only 1.70 eV in r²SCAN+rVV10, the Raman strengths are rough, and in our test a gap of 1.2 eV gave ZnO the wrong strongest line. They grow fast as a gap narrows, so any error in the gap shows in them, and a laser of 2.33 eV that is near the real gap, or above it, gives other strengths, by resonance.", "Polar modes are given at their transverse frequencies, with only the Raman area that is scattered within about 15 cm⁻¹ of those. Their longitudinal and oblique waves scatter at other frequencies, up to 272 cm⁻¹, and are left out of the lines, the total and the shares."]}, "run_times": {"this_property": ["r²SCAN+rVV10 finite-difference Γ-point phonons with their ground state (7 atoms, 75 k-points): 4.1 min on 4 vCPUs (Intel Xeon).", "r²SCAN DFPT permittivity and Born charges with their ground state (7 atoms, 75 k-points, 7×7×7 k-mesh for the density and further k-points of its own for the field's response): 1.9 min on 4 vCPUs (AMD EPYC 9R45).", "r²SCAN DFPT Raman tensors and χ⁽²⁾ with their ground state (7 atoms, 4×4×4 k-mesh, 6×6×6 k-mesh for the density and further k-points of its own for the field's response): 5.9 min on 16 vCPUs (AMD EPYC).", "Together these used 2.0 vCPU-hours."]}}